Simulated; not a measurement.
{"formula": "KPdTl", "space_group": "P2_1/m", "property": "band gap", "method": {"name": "HSE06, without phonons or spin–orbit coupling", "program": "dft", "known_error": "In our tests HSE06 closed several narrow gaps, of up to 0.3 eV, and an optical one of 0.75 eV. A zero can also be false where the real crystal has a lower symmetry."}, "caution": "The crystal's structure or ground state is in some doubt; see the notes after the results.", "values": {"band_gap_eV": 0.0, "band_gap_with_spin_orbit_eV": null}, "structure": {"cell": {"a": 4.76, "b": 4.615, "c": 8.072, "beta": 92.17}, "sites": [["K", "2e", 0.2427, 0.25, 0.3268], ["Pd", "2e", 0.7962, 0.25, 0.9974], ["Tl", "2e", 0.2812, 0.25, 0.819]], "relaxed_in": "r²SCAN", "starting_structure": "a guess, made by putting other elements into another crystal's structure, and relaxing or resizing it with learned potentials"}, "ground_state": {"method": "r²SCAN", "program": "dft", "energy_above_hull_meV_per_atom": 0, "band_gap_eV": 0.0, "band_gap_with_spin_orbit_eV": 0.0, "magnetic_order": "none"}, "notes_on_the_results": {"notes": ["HSE06 with spin–orbit coupling wasn't run, since so plain a metal would have no gap with it either.", "The remaining notes are on the crystal's structure and ground state.", "Learned potentials relaxed some other structures of this formula and put them higher, and DFT didn't calculate them, so one may still be lower."]}, "run_times": {"this_property": ["HSE06 single point with band energies (6 atoms, 96 k-points, bands at 10 k-points): 23 s on 16 vCPUs (Intel Xeon)."]}}